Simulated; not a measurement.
{"formula": "Ba2NdRuO6", "space_group": "C2/m", "property": "band gap", "method": {"name": "HSE06, without phonons or spin–orbit coupling", "program": "our DFT code", "known_error": "In our one test on a magnet of a 4d or 5d metal HSE06's gap was about 2 eV wider than the measured one, and in 44 magnetic insulators of 3d metals it missed by 0.7 eV on average."}, "notes": ["Whether the gap is direct is judged in the zone of the magnetic cell, which is twice as large as the crystal's primitive cell and folds its bands.", "Real 4f levels can lie within the gap, and absorb light below it.", "The remaining notes are on the crystal's structure and ground state.", "Nd is calculated as trivalent, with its 4f electrons held in the core, so their moment and levels are left out. Its PAW file is pslibrary's, regenerated with an added f projector that was set by agreement with VASP.", "r²SCAN can choose the wrong magnetic order, or give one to a crystal that really has none."], "caution": "The crystal's structure or ground state is in some doubt; see the notes after the results.", "structure": {"cell": {"a": 10.4, "b": 5.999, "c": 6.043, "beta": 125.31}, "sites": [["Ba", "4i", 0.2487, 0, 0.7468], ["Nd", "2a", 0, 0, 0], ["Ru", "2d", 0, 0.5, 0.5], ["O", "4i", 0.2716, 0, 0.228], ["O", "8j", 0.0227, 0.2699, 0.2951]], "relaxed_in": "r²SCAN", "starting_structure": "a calculated one from the Materials Project"}, "values": {"band_gap_eV": 2.33, "gap_type": "indirect", "least_direct_gap_eV": 2.46}, "ground_state": {"method": "r²SCAN", "program": "our DFT code", "energy_above_hull_meV_per_atom": 0, "band_gap_eV": 1.07, "magnetic_order_without_4f_moments": "antiferromagnetic"}, "notes_on_the_results": {"notes": ["The remaining notes are on the crystal's structure and ground state.", "The ground state leaves out spin–orbit coupling, which is strong on Ru, and can change or remove the moments, and with them the order and any gap."]}, "run_times": {"this_property": ["Our DFT code, HSE06 single point with band energies (20 atoms, 24 k-points, bands at 6 k-points, spin-polarised): 6.0 min on 16 vCPUs (AMD EPYC)."]}}